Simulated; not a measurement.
{"material": "amorphous Ta₀.₉Zr₀.₁O₁.₄₉N₀.₆₄ on GaN", "family": "amorphous insulators on GaN and silicon carbide", "design": {"channel": "GaN", "host": "Ta", "guest": "Zr", "share": 0.1, "nitrogen": 0.3}, "what": "one periodic stack of amorphous Ta₀.₉Zr₀.₁O₁.₄₉N₀.₆₄ and GaN(0001), with two interfaces", "formula": "Ga120Ta29Zr3H18N143O53", "method": "Quenched from the melt with the learned potential PET-MAD, and partly relaxed in r²SCAN with the channel's inner planes held. The barriers use this stack's line-up, HSE06 edges for the channel, and dielectric-dependent PBE0 edges for the vibrating glass. The channel is two mirrored halves, whose backs are capped with hydrogen and face each other across a gap.", "check_against_measurements": {"summary": "Barriers for holes were compared with 18 photoemission values from three groups, mostly of simple oxides on GaN. A change of insulator within one group's values was 0.63 eV off, against 1.03 eV for predicting no change, but among the metal oxides alone it was hardly better than predicting no change. Barriers for electrons failed the same check (1.6 eV off, no better than no change), and oxynitrides, the interface's own dipole and the other properties are unchecked.", "properties": {"barrier for holes": {"bar": "missed, with an error in a change of 0.63 eV, where 0.5 was allowed and predicting no change gives 1.03", "least_change_taken_as_resolved": "0.65 eV"}}, "failed": {"barrier for electrons": "an error in a change of 1.63 eV, against a bar of 0.50 and 1.60 for predicting no change"}}, "known_limit": "Against 12 measured cases on GaN and SiC, ten of this method's conduction edges were within about 0.8 eV, as often high as low. MgO's was about 3 eV too low, and that of an oxide of Al and Ti 1.5 eV too high. So a change in the barrier for electrons between insulators was no better than predicting none.", "caveats": ["By our own rule, a cell is partly crystallised if its cations' strongest Bragg peak is over half a perfect crystal's. Glassy ones have 0.15 to 0.4 of it, and some lie between.", "The hybrid's gaps of these glasses can miss those of real films by about 2 eV either way. Silica's is 9.9 eV against a measured 8.9 (Afanas'ev and Stesmans, 2000), and MgO's barriers on GaN are 2.3 eV for holes and 0.1 for electrons, against a measured 1.2 and 2.8 (Supardan and colleagues, 2019)."], "against_photoemission": "This very pair wasn't compared. In the check's Ta₂O₅ on GaN, the insulator's conduction edge over the channel's valence edge is 0.78 eV above one group's measured value, and the barrier for holes is 0.44 eV above one group's measured value. Nitrogen moves the valence edge, and this design may miss by another amount.", "quench_ps": 13.8, "partly_crystallised": false, "strongest_bragg_peak_of_the_cations": 0.423, "barriers_ev": {"electrons": 0.395, "holes": 0.278}, "r2scan_gap_at_one_k_point_ev": 2.23, "largest_force_left_ev_angstrom": 0.085, "structure_from_learned_potential": {"lattice_angstrom": [[9.567, 5.524, 0.0], [-9.567, 5.524, 0.0], [0.0, 0.0, 44.215]], "sites_fractional": [["Ga", 0.0067, 0.508, 0.6318], ["Ga", 0.1759, 0.842, 0.6345], ["Ga", 0.0061, 0.0074, 0.636], ["Ga", 0.1732, 0.3377, 0.6332], ["Ga", 0.3412, 0.671, 0.6337], ["Ga", 0.3369, 0.1716, 0.632], ["Ga", 0.5041, 0.5036, 0.6337], ["Ga", 0.6747, 0.8398, 0.6354], ["Ga", 0.5077, 0.0044, 0.6349], ["Ga", 0.6683, 0.3318, 0.64], ["Ga", 0.8369, 0.6683, 0.6326], ["Ga", 0.8383, 0.171, 0.6316], ["N", 0.1767, 0.676, 0.6196], ["N", 0.3411, 0.0043, 0.6202], ["N", 0.1689, 0.17, 0.619], ["N", 0.3389, 0.504, 0.6193], ["N", 0.5077, 0.8384, 0.6199], ["N", 0.5067, 0.3372, 0.6207], ["N", 0.6726, 0.6726, 0.6199], ["N", 0.8395, 0.0028, 0.6194], ["N", 0.6699, 0.173, 0.6201], ["N", 0.8321, 0.4984, 0.6206], ["N", 0.0053, 0.8371, 0.6208], ["N", 0.0061, 0.34, 0.6187], ["Ga", 0.1686, 0.6684, 0.5755], ["Ga", 0.3346, 0.0, 0.5758], ["Ga", 0.1661, 0.1667, 0.5754], ["Ga", 0.334, 0.5004, 0.5755], ["Ga", 0.5015, 0.8344, 0.576], ["Ga", 0.5021, 0.3342, 0.5764], ["Ga", 0.6674, 0.6679, 0.5757], ["Ga", 0.8341, 0.9996, 0.5757], ["Ga", 0.6665, 0.1683, 0.5762], ["Ga", 0.8316, 0.4983, 0.5762], ["Ga", 0.0009, 0.8343, 0.5761], ["Ga", 0.0009, 0.334, 0.5751], ["N", 0.0, 0.5, 0.5614], ["N", 0.1667, 0.8333, 0.5614], ["N", 0.0, 0.0, 0.5614], ["N", 0.1667, 0.3333, 0.5614], ["N", 0.3333, 0.6667, 0.5614], ["N", 0.3333, 0.1667, 0.5614], ["N", 0.5, 0.5, 0.5614], ["N", 0.6667, 0.8333, 0.5614], ["N", 0.5, 0.0, 0.5614], ["N", 0.6667, 0.3333, 0.5614], ["N", 0.8333, 0.6667, 0.5614], ["N", 0.8333, 0.1667, 0.5614], ["Ga", 0.0, 0.5, 0.5171], ["Ga", 0.1667, 0.8333, 0.5171], ["Ga", 0.0, 0.0, 0.5171], ["Ga", 0.1667, 0.3333, 0.5171], ["Ga", 0.3333, 0.6667, 0.5171], ["Ga", 0.3333, 0.1667, 0.5171], ["Ga", 0.5, 0.5, 0.5171], ["Ga", 0.6667, 0.8333, 0.5171], ["Ga", 0.5, 0.0, 0.5171], ["Ga", 0.6667, 0.3333, 0.5171], ["Ga", 0.8333, 0.6667, 0.5171], ["Ga", 0.8333, 0.1667, 0.5171], ["N", 0.1667, 0.6667, 0.5026], ["N", 0.3333, 1.0, 0.5026], ["N", 0.1667, 0.1667, 0.5026], ["N", 0.3333, 0.5, 0.5026], ["N", 0.5, 0.8333, 0.5026], ["N", 0.5, 0.3333, 0.5026], ["N", 0.6667, 0.6667, 0.5026], ["N", 0.8333, 1.0, 0.5026], ["N", 0.6667, 0.1667, 0.5026], ["N", 0.8333, 0.5, 0.5026], ["N", 0.0, 0.8333, 0.5026], ["N", 1.0, 0.3333, 0.5026], ["Ga", 0.1667, 0.6667, 0.4584], ["Ga", 0.3333, 1.0, 0.4584], ["Ga", 0.1667, 0.1667, 0.4584], ["Ga", 0.3333, 0.5, 0.4584], ["Ga", 0.5, 0.8333, 0.4584], ["Ga", 0.5, 0.3333, 0.4584], ["Ga", 0.6667, 0.6667, 0.4584], ["Ga", 0.8333, 1.0, 0.4584], ["Ga", 0.6667, 0.1667, 0.4584], ["Ga", 0.8333, 0.5, 0.4584], ["Ga", 0.0, 0.8333, 0.4584], ["Ga", 1.0, 0.3333, 0.4584], ["N", 0.0, 0.5, 0.4439], ["N", 0.1667, 0.8333, 0.4439], ["N", 0.0, 0.0, 0.4439], ["N", 0.1667, 0.3333, 0.4439], ["N", 0.3333, 0.6667, 0.4439], ["N", 0.3333, 0.1667, 0.4439], ["N", 0.5, 0.5, 0.4439], ["N", 0.6667, 0.8333, 0.4439], ["N", 0.5, 0.0, 0.4439], ["N", 0.6667, 0.3333, 0.4439], ["N", 0.8333, 0.6667, 0.4439], ["N", 0.8333, 0.1667, 0.4439], ["Ga", 0.0, 0.5, 0.3996], ["Ga", 0.1667, 0.8333, 0.3996], ["Ga", 0.0, 0.0, 0.3996], ["Ga", 0.1667, 0.3333, 0.3996], ["Ga", 0.3333, 0.6667, 0.3996], ["Ga", 0.3333, 0.1667, 0.3996], ["Ga", 0.5, 0.5, 0.3996], ["Ga", 0.6667, 0.8333, 0.3996], ["Ga", 0.5, 0.0, 0.3996], ["Ga", 0.6667, 0.3333, 0.3996], ["Ga", 0.8333, 0.6667, 0.3996], ["Ga", 0.8333, 0.1667, 0.3996], ["N", 0.1667, 0.6667, 0.3851], ["N", 0.3333, 1.0, 0.3851], ["N", 0.1667, 0.1667, 0.3851], ["N", 0.3333, 0.5, 0.3851], ["N", 0.5, 0.8333, 0.3851], ["N", 0.5, 0.3333, 0.3851], ["N", 0.6667, 0.6667, 0.3851], ["N", 0.8333, 1.0, 0.3851], ["N", 0.6667, 0.1667, 0.3851], ["N", 0.8333, 0.5, 0.3851], ["N", 0.0, 0.8333, 0.3851], ["N", 1.0, 0.3333, 0.3851], ["H", 0.3333, 1.0, 0.3621], ["H", 0.1667, 0.1667, 0.3621], ["H", 0.3333, 0.5, 0.3621], ["H", 0.5, 0.8333, 0.3621], ["H", 0.6667, 0.6667, 0.3621], ["H", 0.6667, 0.1667, 0.3621], ["H", 0.8333, 0.5, 0.3621], ["H", 0.0, 0.8333, 0.3621], ["H", 1.0, 0.3333, 0.3621], ["Ga", 0.9984, 0.5004, 0.0005], ["Ga", 0.1682, 0.8343, 0.0004], ["Ga", 0.0006, 0.0, 0.0001], ["Ga", 0.1681, 0.3309, 0.0001], ["Ga", 0.3328, 0.665, 0.9997], ["Ga", 0.3332, 0.1655, 0.9985], ["Ga", 0.4982, 0.4988, 0.0012], ["Ga", 0.6619, 0.8342, 0.0012], ["Ga", 0.4979, 0.9992, 0.002], ["Ga", 0.6644, 0.3335, 0.0002], ["Ga", 0.8303, 0.6672, 0.0016], ["Ga", 0.8357, 0.1679, 0.9985], ["N", 0.1652, 0.6663, 0.0139], ["N", 0.3308, 0.0007, 0.0154], ["N", 0.1671, 0.165, 0.0147], ["N", 0.3326, 0.4982, 0.015], ["N", 0.4946, 0.8319, 0.0156], ["N", 0.4976, 0.3317, 0.0148], ["N", 0.6637, 0.6654, 0.0156], ["N", 0.8338, 0.0016, 0.0138], ["N", 0.669, 0.1679, 0.0136], ["N", 0.8313, 0.4999, 0.0145], ["N", 0.9998, 0.8324, 0.0145], ["N", 0.0017, 0.3343, 0.0139], ["Ga", 0.1668, 0.6668, 0.0584], ["Ga", 0.3327, 0.0005, 0.059], ["Ga", 0.1674, 0.1666, 0.0585], ["Ga", 0.3333, 0.4997, 0.0588], ["Ga", 0.499, 0.8327, 0.0591], ["Ga", 0.4992, 0.3327, 0.0587], ["Ga", 0.666, 0.6662, 0.0592], ["Ga", 0.8337, 0.0006, 0.0583], ["Ga", 0.6676, 0.1671, 0.0584], ["Ga", 0.833, 0.4999, 0.0588], ["Ga", 0.0004, 0.8336, 0.0587], ["Ga", 0.0005, 0.3333, 0.0583], ["N", 0.0, 0.5, 0.0732], ["N", 0.1667, 0.8333, 0.0732], ["N", 0.0, 0.0, 0.0732], ["N", 0.1667, 0.3333, 0.0732], ["N", 0.3333, 0.6667, 0.0732], ["N", 0.3333, 0.1667, 0.0732], ["N", 0.5, 0.5, 0.0732], ["N", 0.6667, 0.8333, 0.0732], ["N", 0.5, 0.0, 0.0732], ["N", 0.6667, 0.3333, 0.0732], ["N", 0.8333, 0.6667, 0.0732], ["N", 0.8333, 0.1667, 0.0732], ["Ga", 0.0, 0.5, 0.1175], ["Ga", 0.1667, 0.8333, 0.1175], ["Ga", 0.0, 0.0, 0.1175], ["Ga", 0.1667, 0.3333, 0.1175], ["Ga", 0.3333, 0.6667, 0.1175], ["Ga", 0.3333, 0.1667, 0.1175], ["Ga", 0.5, 0.5, 0.1175], ["Ga", 0.6667, 0.8333, 0.1175], ["Ga", 0.5, 0.0, 0.1175], ["Ga", 0.6667, 0.3333, 0.1175], ["Ga", 0.8333, 0.6667, 0.1175], ["Ga", 0.8333, 0.1667, 0.1175], ["N", 0.1667, 0.6667, 0.132], ["N", 0.3333, 1.0, 0.132], ["N", 0.1667, 0.1667, 0.132], ["N", 0.3333, 0.5, 0.132], ["N", 0.5, 0.8333, 0.132], ["N", 0.5, 0.3333, 0.132], ["N", 0.6667, 0.6667, 0.132], ["N", 0.8333, 1.0, 0.132], ["N", 0.6667, 0.1667, 0.132], ["N", 0.8333, 0.5, 0.132], ["N", 0.0, 0.8333, 0.132], ["N", 1.0, 0.3333, 0.132], ["Ga", 0.1667, 0.6667, 0.1762], ["Ga", 0.3333, 1.0, 0.1762], ["Ga", 0.1667, 0.1667, 0.1762], ["Ga", 0.3333, 0.5, 0.1762], ["Ga", 0.5, 0.8333, 0.1762], ["Ga", 0.5, 0.3333, 0.1762], ["Ga", 0.6667, 0.6667, 0.1762], ["Ga", 0.8333, 1.0, 0.1762], ["Ga", 0.6667, 0.1667, 0.1762], ["Ga", 0.8333, 0.5, 0.1762], ["Ga", 0.0, 0.8333, 0.1762], ["Ga", 1.0, 0.3333, 0.1762], ["N", 0.0, 0.5, 0.1907], ["N", 0.1667, 0.8333, 0.1907], ["N", 0.0, 0.0, 0.1907], ["N", 0.1667, 0.3333, 0.1907], ["N", 0.3333, 0.6667, 0.1907], ["N", 0.3333, 0.1667, 0.1907], ["N", 0.5, 0.5, 0.1907], ["N", 0.6667, 0.8333, 0.1907], ["N", 0.5, 0.0, 0.1907], ["N", 0.6667, 0.3333, 0.1907], ["N", 0.8333, 0.6667, 0.1907], ["N", 0.8333, 0.1667, 0.1907], ["Ga", 0.0, 0.5, 0.235], ["Ga", 0.1667, 0.8333, 0.235], ["Ga", 0.0, 0.0, 0.235], ["Ga", 0.1667, 0.3333, 0.235], ["Ga", 0.3333, 0.6667, 0.235], ["Ga", 0.3333, 0.1667, 0.235], ["Ga", 0.5, 0.5, 0.235], ["Ga", 0.6667, 0.8333, 0.235], ["Ga", 0.5, 0.0, 0.235], ["Ga", 0.6667, 0.3333, 0.235], ["Ga", 0.8333, 0.6667, 0.235], ["Ga", 0.8333, 0.1667, 0.235], ["N", 0.1667, 0.6667, 0.2494], ["N", 0.3333, 1.0, 0.2494], ["N", 0.1667, 0.1667, 0.2494], ["N", 0.3333, 0.5, 0.2494], ["N", 0.5, 0.8333, 0.2494], ["N", 0.5, 0.3333, 0.2494], ["N", 0.6667, 0.6667, 0.2494], ["N", 0.8333, 1.0, 0.2494], ["N", 0.6667, 0.1667, 0.2494], ["N", 0.8333, 0.5, 0.2494], ["N", 0.0, 0.8333, 0.2494], ["N", 1.0, 0.3333, 0.2494], ["H", 0.3333, 1.0, 0.2725], ["H", 0.1667, 0.1667, 0.2725], ["H", 0.3333, 0.5, 0.2725], ["H", 0.5, 0.8333, 0.2725], ["H", 0.6667, 0.6667, 0.2725], ["H", 0.6667, 0.1667, 0.2725], ["H", 0.8333, 0.5, 0.2725], ["H", 0.0, 0.8333, 0.2725], ["H", 1.0, 0.3333, 0.2725], ["O", 0.1812, 0.8396, 0.7717], ["O", 0.3064, 0.6193, 0.9597], ["Zr", 0.9996, 0.8289, 0.93], ["Ta", 0.3381, 0.9874, 0.9334], ["Ta", 0.3188, 0.3668, 0.7524], ["Ta", 0.599, 0.6311, 0.8705], ["O", 0.0289, 0.0037, 0.9584], ["Ta", 0.0691, 0.507, 0.7673], ["O", 0.9518, 0.9574, 0.8531], ["O", 0.4614, 0.6692, 0.7885], ["O", 0.7188, 0.2265, 0.8349], ["Ta", 0.1874, 0.0428, 0.7028], ["O", 0.708, 0.6886, 0.7218], ["O", 0.4652, 0.9957, 0.9616], ["N", 0.65, 0.823, 0.8616], ["N", 0.6907, 0.8497, 0.6795], ["O", 0.4967, 0.1655, 0.9092], ["N", 0.812, 0.8239, 0.9083], ["N", 0.0173, 0.0011, 0.6788], ["O", 0.1817, 0.314, 0.9583], ["Ta", 0.5811, 0.1057, 0.8048], ["N", 0.7947, 0.3349, 0.899], ["N", 0.1406, 0.4299, 0.8392], ["O", 0.2402, 0.6368, 0.7408], ["O", 0.5419, 0.0113, 0.6762], ["N", 0.8444, 0.1769, 0.6739], ["O", 0.2227, 0.6387, 0.7961], ["O", 0.7698, 0.638, 0.8544], ["O", 0.2141, 0.196, 0.7299], ["O", 0.3819, 0.0737, 0.722], ["Ta", 0.7003, 0.0395, 0.6982], ["N", 0.34, 0.1665, 0.9549], ["O", 0.241, 0.2305, 0.8362], ["Ta", 0.6662, 0.6919, 0.9379], ["O", 0.1877, 0.8286, 0.8422], ["N", 0.6393, 0.8111, 0.9601], ["Ta", 0.8372, 0.9784, 0.8828], ["O", 0.9826, 0.1154, 0.7868], ["N", 0.9857, 0.5919, 0.7344], ["O", 0.8448, 0.6534, 0.6775], ["O", 0.5509, 0.3848, 0.7338], ["O", 0.3835, 0.6789, 0.6747], ["O", 0.5473, 0.2947, 0.8593], ["Ta", 0.8607, 0.88, 0.7072], ["Zr", 0.2978, 0.4907, 0.9302], ["Ta", 0.9918, 0.7424, 0.7632], ["O", 0.1162, 0.99, 0.8061], ["N", 0.1728, 0.9959, 0.9101], ["O", 0.6405, 0.4316, 0.8083], ["O", 0.8553, 0.7365, 0.7907], ["O", 0.5219, 0.8241, 0.7313], ["N", 0.0166, 0.8535, 0.7249], ["O", 0.5779, 0.2054, 0.7709], ["O", 0.922, 0.1629, 0.8463], ["N", 0.8926, 0.492, 0.847], ["Ta", 0.8163, 0.5194, 0.8854], ["O", 0.4996, 0.4937, 0.9571], ["O", 0.4137, 0.5319, 0.7298], ["Ta", 0.9303, 0.3492, 0.9309], ["O", 0.3272, 0.3216, 0.9112], ["O", 0.7045, 0.0548, 0.7869], ["Ta", 0.1645, 0.1497, 0.929], ["N", 0.5319, 0.5316, 0.676], ["Ta", 0.622, 0.1784, 0.8762], ["Ta", 0.5636, 0.2154, 0.7259], ["Zr", 0.0108, 0.3523, 0.6919], ["Ta", 0.6538, 0.504, 0.7001], ["Ta", 0.8632, 0.1588, 0.7608], ["O", 0.8599, 0.1964, 0.9566], ["O", 0.9662, 0.4855, 0.9587], ["Ta", 0.5152, 0.6842, 0.7005], ["O", 0.1741, 0.8495, 0.6783], ["N", 0.5056, 0.007, 0.8492], ["Ta", 0.9438, 0.3445, 0.8335], ["O", 0.8244, 0.6901, 0.9596], ["O", 0.0071, 0.3377, 0.7372], ["O", 0.6907, 0.0452, 0.8912], ["N", 0.6365, 0.5014, 0.9036], ["O", 0.9656, 0.6547, 0.9061], ["N", 0.847, 0.0173, 0.7299], ["N", 0.9605, 0.5767, 0.7892], ["Ta", 0.3115, 0.5639, 0.8243], ["O", 0.4939, 0.6377, 0.9068], ["Ta", 0.3932, 0.7569, 0.7652], ["Ta", 0.0187, 0.6785, 0.6955], ["O", 0.3057, 0.1496, 0.6726], ["Ta", 0.0538, 0.1054, 0.825], ["Ta", 0.4462, 0.3273, 0.8277], ["O", 0.1674, 0.35, 0.6745], ["Ta", 0.5091, 0.3374, 0.932], ["O", 0.211, 0.4149, 0.7755], ["O", 0.4001, 0.3345, 0.7851], ["O", 0.4235, 0.9182, 0.7905], ["O", 0.3623, 0.7024, 0.8536], ["O", 0.3887, 0.8806, 0.9063], ["O", 0.1056, 0.4243, 0.9122], ["Ta", 0.4992, 0.868, 0.8741], ["O", 0.9966, 0.1218, 0.9062], ["N", 0.7135, 0.1655, 0.7306], ["N", 0.0251, 0.5328, 0.6743], ["N", 0.9341, 0.3297, 0.7908], ["Ta", 0.8198, 0.5726, 0.8159], ["N", 0.6523, 0.338, 0.6843], ["O", 0.1722, 0.8446, 0.9573], ["Ta", 0.2524, 0.9348, 0.8106], ["N", 0.4579, 0.5071, 0.8418], ["O", 0.6409, 0.3444, 0.9588], ["O", 0.4045, 0.128, 0.8156]]}, "structure_after_r2scan": {"lattice_angstrom": [[9.567, 5.524, 0.0], [-9.567, 5.524, 0.0], [0.0, 0.0, 44.215]], "sites_fractional": [["Ga", 0.0038, 0.5052, 0.6316], ["Ga", 0.1732, 0.8386, 0.6345], ["Ga", 0.0031, 0.0036, 0.6361], ["Ga", 0.1708, 0.3351, 0.6337], ["Ga", 0.3389, 0.6682, 0.6338], ["Ga", 0.334, 0.1684, 0.6325], ["Ga", 0.5017, 0.5007, 0.6339], ["Ga", 0.6721, 0.8364, 0.6357], ["Ga", 0.5052, 0.0018, 0.6349], ["Ga", 0.6658, 0.3297, 0.6397], ["Ga", 0.834, 0.665, 0.6328], ["Ga", 0.8352, 0.1678, 0.6317], ["N", 0.1749, 0.6734, 0.6197], ["N", 0.3386, 0.0016, 0.6202], ["N", 0.1665, 0.1674, 0.6193], ["N", 0.3365, 0.5014, 0.6194], ["N", 0.5055, 0.8358, 0.6201], ["N", 0.5036, 0.3342, 0.6208], ["N", 0.6704, 0.6698, 0.6199], ["N", 0.8369, 0.9999, 0.6196], ["N", 0.6672, 0.1702, 0.62], ["N", 0.8296, 0.4961, 0.6203], ["N", 0.0029, 0.8337, 0.6207], ["N", 0.0038, 0.3369, 0.6189], ["Ga", 0.1685, 0.6683, 0.5756], ["Ga", 0.3344, 0.9999, 0.5759], ["Ga", 0.1658, 0.1665, 0.5756], ["Ga", 0.3337, 0.5, 0.5756], ["Ga", 0.5013, 0.8341, 0.5761], ["Ga", 0.5016, 0.3338, 0.5764], ["Ga", 0.6671, 0.6677, 0.5758], ["Ga", 0.8338, 0.9992, 0.5759], ["Ga", 0.6662, 0.168, 0.5762], ["Ga", 0.8312, 0.4982, 0.5761], ["Ga", 0.0004, 0.8338, 0.5762], ["Ga", 0.0007, 0.3336, 0.5753], ["N", 0.0, 0.5, 0.5614], ["N", 0.1667, 0.8333, 0.5614], ["N", 0.0, 0.0, 0.5614], ["N", 0.1667, 0.3333, 0.5614], ["N", 0.3333, 0.6667, 0.5614], ["N", 0.3333, 0.1667, 0.5614], ["N", 0.5, 0.5, 0.5614], ["N", 0.6667, 0.8333, 0.5614], ["N", 0.5, 0.0, 0.5614], ["N", 0.6667, 0.3333, 0.5614], ["N", 0.8333, 0.6667, 0.5614], ["N", 0.8333, 0.1667, 0.5614], ["Ga", 0.0, 0.5, 0.5171], ["Ga", 0.1667, 0.8333, 0.5171], ["Ga", 0.0, 0.0, 0.5171], ["Ga", 0.1667, 0.3333, 0.5171], ["Ga", 0.3333, 0.6667, 0.5171], ["Ga", 0.3333, 0.1667, 0.5171], ["Ga", 0.5, 0.5, 0.5171], ["Ga", 0.6667, 0.8333, 0.5171], ["Ga", 0.5, 0.0, 0.5171], ["Ga", 0.6667, 0.3333, 0.5171], ["Ga", 0.8333, 0.6667, 0.5171], ["Ga", 0.8333, 0.1667, 0.5171], ["N", 0.1667, 0.6667, 0.5026], ["N", 0.3333, 1.0, 0.5026], ["N", 0.1667, 0.1667, 0.5026], ["N", 0.3333, 0.5, 0.5026], ["N", 0.5, 0.8333, 0.5026], ["N", 0.5, 0.3333, 0.5026], ["N", 0.6667, 0.6667, 0.5026], ["N", 0.8333, 1.0, 0.5026], ["N", 0.6667, 0.1667, 0.5026], ["N", 0.8333, 0.5, 0.5026], ["N", 0.0, 0.8333, 0.5026], ["N", 1.0, 0.3333, 0.5026], ["Ga", 0.1667, 0.6667, 0.4584], ["Ga", 0.3333, 1.0, 0.4584], ["Ga", 0.1667, 0.1667, 0.4584], ["Ga", 0.3333, 0.5, 0.4584], ["Ga", 0.5, 0.8333, 0.4584], ["Ga", 0.5, 0.3333, 0.4584], ["Ga", 0.6667, 0.6667, 0.4584], ["Ga", 0.8333, 1.0, 0.4584], ["Ga", 0.6667, 0.1667, 0.4584], ["Ga", 0.8333, 0.5, 0.4584], ["Ga", 0.0, 0.8333, 0.4584], ["Ga", 1.0, 0.3333, 0.4584], ["N", 0.0, 0.5, 0.4439], ["N", 0.1667, 0.8333, 0.4439], ["N", 0.0, 0.0, 0.4439], ["N", 0.1667, 0.3333, 0.4439], ["N", 0.3333, 0.6667, 0.4439], ["N", 0.3333, 0.1667, 0.4439], ["N", 0.5, 0.5, 0.4439], ["N", 0.6667, 0.8333, 0.4439], ["N", 0.5, 0.0, 0.4439], ["N", 0.6667, 0.3333, 0.4439], ["N", 0.8333, 0.6667, 0.4439], ["N", 0.8333, 0.1667, 0.4439], ["Ga", 0.0, 0.5, 0.3996], ["Ga", 0.1667, 0.8333, 0.3996], ["Ga", 0.0, 0.0, 0.3996], ["Ga", 0.1667, 0.3333, 0.3996], ["Ga", 0.3333, 0.6667, 0.3996], ["Ga", 0.3333, 0.1667, 0.3996], ["Ga", 0.5, 0.5, 0.3996], ["Ga", 0.6667, 0.8333, 0.3996], ["Ga", 0.5, 0.0, 0.3996], ["Ga", 0.6667, 0.3333, 0.3996], ["Ga", 0.8333, 0.6667, 0.3996], ["Ga", 0.8333, 0.1667, 0.3996], ["N", 0.1667, 0.6667, 0.3851], ["N", 0.3333, 1.0, 0.3851], ["N", 0.1667, 0.1667, 0.3851], ["N", 0.3333, 0.5, 0.3851], ["N", 0.5, 0.8333, 0.3851], ["N", 0.5, 0.3333, 0.3851], ["N", 0.6667, 0.6667, 0.3851], ["N", 0.8333, 1.0, 0.3851], ["N", 0.6667, 0.1667, 0.3851], ["N", 0.8333, 0.5, 0.3851], ["N", 0.0, 0.8333, 0.3851], ["N", 1.0, 0.3333, 0.3851], ["H", 0.3333, 1.0, 0.3621], ["H", 0.1667, 0.1667, 0.3621], ["H", 0.3333, 0.5, 0.3621], ["H", 0.5, 0.8333, 0.3621], ["H", 0.6667, 0.6667, 0.3621], ["H", 0.6667, 0.1667, 0.3621], ["H", 0.8333, 0.5, 0.3621], ["H", 0.0, 0.8333, 0.3621], ["H", 1.0, 0.3333, 0.3621], ["Ga", 0.9967, 0.499, 0.0002], ["Ga", 0.1669, 0.8336, 0.0005], ["Ga", 0.9999, 0.9998, 0.0002], ["Ga", 0.167, 0.3303, 0.0003], ["Ga", 0.3316, 0.6643, 0.9998], ["Ga", 0.3318, 0.1648, 0.9986], ["Ga", 0.4971, 0.4978, 0.0012], ["Ga", 0.6611, 0.8343, 0.0011], ["Ga", 0.4964, 0.9987, 0.0021], ["Ga", 0.6631, 0.333, 0.0002], ["Ga", 0.8292, 0.6669, 0.0015], ["Ga", 0.8344, 0.1672, 0.9987], ["N", 0.1637, 0.6653, 0.0139], ["N", 0.3293, 0.9999, 0.0156], ["N", 0.1661, 0.1645, 0.0148], ["N", 0.3318, 0.4977, 0.015], ["N", 0.4936, 0.8315, 0.0156], ["N", 0.4967, 0.3313, 0.0149], ["N", 0.6627, 0.665, 0.0155], ["N", 0.8332, 0.0013, 0.0139], ["N", 0.6678, 0.1675, 0.0136], ["N", 0.8304, 0.4996, 0.0144], ["N", 0.9988, 0.8322, 0.0145], ["N", 0.0006, 0.3338, 0.014], ["Ga", 0.1665, 0.6667, 0.0583], ["Ga", 0.3324, 0.0005, 0.059], ["Ga", 0.1673, 0.1665, 0.0585], ["Ga", 0.3332, 0.4996, 0.0588], ["Ga", 0.4987, 0.8327, 0.0591], ["Ga", 0.499, 0.3327, 0.0587], ["Ga", 0.6659, 0.6661, 0.0591], ["Ga", 0.8337, 0.0006, 0.0583], ["Ga", 0.6673, 0.1671, 0.0583], ["Ga", 0.8328, 0.4999, 0.0586], ["Ga", 0.0002, 0.8335, 0.0587], ["Ga", 0.0003, 0.3333, 0.0583], ["N", 0.0, 0.5, 0.0732], ["N", 0.1667, 0.8333, 0.0732], ["N", 0.0, 0.0, 0.0732], ["N", 0.1667, 0.3333, 0.0732], ["N", 0.3333, 0.6667, 0.0732], ["N", 0.3333, 0.1667, 0.0732], ["N", 0.5, 0.5, 0.0732], ["N", 0.6667, 0.8333, 0.0732], ["N", 0.5, 0.0, 0.0732], ["N", 0.6667, 0.3333, 0.0732], ["N", 0.8333, 0.6667, 0.0732], ["N", 0.8333, 0.1667, 0.0732], ["Ga", 0.0, 0.5, 0.1175], ["Ga", 0.1667, 0.8333, 0.1175], ["Ga", 0.0, 0.0, 0.1175], ["Ga", 0.1667, 0.3333, 0.1175], ["Ga", 0.3333, 0.6667, 0.1175], ["Ga", 0.3333, 0.1667, 0.1175], ["Ga", 0.5, 0.5, 0.1175], ["Ga", 0.6667, 0.8333, 0.1175], ["Ga", 0.5, 0.0, 0.1175], ["Ga", 0.6667, 0.3333, 0.1175], ["Ga", 0.8333, 0.6667, 0.1175], ["Ga", 0.8333, 0.1667, 0.1175], ["N", 0.1667, 0.6667, 0.132], ["N", 0.3333, 1.0, 0.132], ["N", 0.1667, 0.1667, 0.132], ["N", 0.3333, 0.5, 0.132], ["N", 0.5, 0.8333, 0.132], ["N", 0.5, 0.3333, 0.132], ["N", 0.6667, 0.6667, 0.132], ["N", 0.8333, 1.0, 0.132], ["N", 0.6667, 0.1667, 0.132], ["N", 0.8333, 0.5, 0.132], ["N", 0.0, 0.8333, 0.132], ["N", 1.0, 0.3333, 0.132], ["Ga", 0.1667, 0.6667, 0.1762], ["Ga", 0.3333, 1.0, 0.1762], ["Ga", 0.1667, 0.1667, 0.1762], ["Ga", 0.3333, 0.5, 0.1762], ["Ga", 0.5, 0.8333, 0.1762], ["Ga", 0.5, 0.3333, 0.1762], ["Ga", 0.6667, 0.6667, 0.1762], ["Ga", 0.8333, 1.0, 0.1762], ["Ga", 0.6667, 0.1667, 0.1762], ["Ga", 0.8333, 0.5, 0.1762], ["Ga", 0.0, 0.8333, 0.1762], ["Ga", 1.0, 0.3333, 0.1762], ["N", 0.0, 0.5, 0.1907], ["N", 0.1667, 0.8333, 0.1907], ["N", 0.0, 0.0, 0.1907], ["N", 0.1667, 0.3333, 0.1907], ["N", 0.3333, 0.6667, 0.1907], ["N", 0.3333, 0.1667, 0.1907], ["N", 0.5, 0.5, 0.1907], ["N", 0.6667, 0.8333, 0.1907], ["N", 0.5, 0.0, 0.1907], ["N", 0.6667, 0.3333, 0.1907], ["N", 0.8333, 0.6667, 0.1907], ["N", 0.8333, 0.1667, 0.1907], ["Ga", 0.0, 0.5, 0.235], ["Ga", 0.1667, 0.8333, 0.235], ["Ga", 0.0, 0.0, 0.235], ["Ga", 0.1667, 0.3333, 0.235], ["Ga", 0.3333, 0.6667, 0.235], ["Ga", 0.3333, 0.1667, 0.235], ["Ga", 0.5, 0.5, 0.235], ["Ga", 0.6667, 0.8333, 0.235], ["Ga", 0.5, 0.0, 0.235], ["Ga", 0.6667, 0.3333, 0.235], ["Ga", 0.8333, 0.6667, 0.235], ["Ga", 0.8333, 0.1667, 0.235], ["N", 0.1667, 0.6667, 0.2494], ["N", 0.3333, 1.0, 0.2494], ["N", 0.1667, 0.1667, 0.2494], ["N", 0.3333, 0.5, 0.2494], ["N", 0.5, 0.8333, 0.2494], ["N", 0.5, 0.3333, 0.2494], ["N", 0.6667, 0.6667, 0.2494], ["N", 0.8333, 1.0, 0.2494], ["N", 0.6667, 0.1667, 0.2494], ["N", 0.8333, 0.5, 0.2494], ["N", 0.0, 0.8333, 0.2494], ["N", 1.0, 0.3333, 0.2494], ["H", 0.3333, 1.0, 0.2725], ["H", 0.1667, 0.1667, 0.2725], ["H", 0.3333, 0.5, 0.2725], ["H", 0.5, 0.8333, 0.2725], ["H", 0.6667, 0.6667, 0.2725], ["H", 0.6667, 0.1667, 0.2725], ["H", 0.8333, 0.5, 0.2725], ["H", 0.0, 0.8333, 0.2725], ["H", 1.0, 0.3333, 0.2725], ["O", 0.1684, 0.8258, 0.7727], ["O", 0.3045, 0.6182, 0.9599], ["Zr", 0.9952, 0.825, 0.93], ["Ta", 0.335, 0.9869, 0.9339], ["Ta", 0.3117, 0.3549, 0.7515], ["Ta", 0.5935, 0.6248, 0.8708], ["O", 0.0253, 0.0017, 0.9585], ["Ta", 0.0586, 0.4961, 0.7662], ["O", 0.9458, 0.9527, 0.8537], ["O", 0.4471, 0.6545, 0.7897], ["O", 0.709, 0.219, 0.8348], ["Ta", 0.1801, 0.0318, 0.7025], ["O", 0.7016, 0.6803, 0.7224], ["O", 0.4611, 0.993, 0.962], ["N", 0.6431, 0.8163, 0.8621], ["N", 0.684, 0.8434, 0.6798], ["O", 0.4915, 0.162, 0.9099], ["N", 0.8085, 0.8209, 0.9088], ["N", 0.009, 0.9918, 0.6788], ["O", 0.1781, 0.3123, 0.9587], ["Ta", 0.5696, 0.0976, 0.8049], ["N", 0.7906, 0.3298, 0.8988], ["N", 0.1343, 0.414, 0.8381], ["O", 0.2303, 0.6281, 0.7407], ["O", 0.5361, 0.007, 0.6764], ["N", 0.8385, 0.172, 0.674], ["O", 0.2103, 0.6222, 0.7962], ["O", 0.762, 0.6285, 0.8547], ["O", 0.2062, 0.1813, 0.73], ["O", 0.37, 0.0554, 0.7221], ["Ta", 0.6947, 0.0324, 0.6979], ["N", 0.3359, 0.1645, 0.9552], ["O", 0.234, 0.2205, 0.8379], ["Ta", 0.661, 0.6907, 0.9384], ["O", 0.1707, 0.8162, 0.8421], ["N", 0.6379, 0.8122, 0.9602], ["Ta", 0.8293, 0.9731, 0.8829], ["O", 0.9663, 0.101, 0.7877], ["N", 0.981, 0.587, 0.7337], ["O", 0.8366, 0.6462, 0.6771], ["O", 0.5327, 0.3678, 0.733], ["O", 0.3759, 0.6728, 0.6751], ["O", 0.5397, 0.2879, 0.86], ["Ta", 0.8525, 0.8725, 0.7075], ["Zr", 0.2948, 0.4887, 0.9304], ["Ta", 0.9811, 0.7335, 0.7629], ["O", 0.1101, 0.9879, 0.8064], ["N", 0.1689, 0.9944, 0.9106], ["O", 0.6296, 0.4198, 0.8086], ["O", 0.8517, 0.7303, 0.792], ["O", 0.5111, 0.8101, 0.7326], ["N", 0.0087, 0.8454, 0.725], ["O", 0.5634, 0.1933, 0.7704], ["O", 0.9099, 0.1551, 0.8472], ["N", 0.8862, 0.4859, 0.8467], ["Ta", 0.8125, 0.5152, 0.8855], ["O", 0.497, 0.492, 0.9574], ["O", 0.4074, 0.5235, 0.7295], ["Ta", 0.9272, 0.3428, 0.9308], ["O", 0.3232, 0.3188, 0.9118], ["O", 0.6909, 0.0444, 0.7871], ["Ta", 0.1582, 0.147, 0.9289], ["N", 0.5266, 0.5261, 0.6761], ["Ta", 0.6168, 0.1744, 0.876], ["Ta", 0.5507, 0.1991, 0.7256], ["Zr", 0.0037, 0.3469, 0.692], ["Ta", 0.6437, 0.4939, 0.7007], ["Ta", 0.8525, 0.1496, 0.7618], ["O", 0.8561, 0.1915, 0.9568], ["O", 0.9622, 0.479, 0.9585], ["Ta", 0.5059, 0.6769, 0.7012], ["O", 0.1678, 0.8436, 0.6779], ["N", 0.4962, 0.0001, 0.8498], ["Ta", 0.9369, 0.3375, 0.8339], ["O", 0.8206, 0.6869, 0.9596], ["O", 0.9851, 0.3273, 0.737], ["O", 0.681, 0.0372, 0.8918], ["N", 0.633, 0.4959, 0.9039], ["O", 0.9611, 0.6504, 0.9064], ["N", 0.8397, 0.0105, 0.73], ["N", 0.9414, 0.5594, 0.7872], ["Ta", 0.3065, 0.5588, 0.8262], ["O", 0.4908, 0.6337, 0.9075], ["Ta", 0.38, 0.7447, 0.7663], ["Ta", 0.0112, 0.6721, 0.695], ["O", 0.3003, 0.1428, 0.6729], ["Ta", 0.0454, 0.1005, 0.8257], ["Ta", 0.4354, 0.3174, 0.8283], ["O", 0.1611, 0.3443, 0.675], ["Ta", 0.5058, 0.3335, 0.9318], ["O", 0.1921, 0.3968, 0.7708], ["O", 0.3867, 0.3303, 0.7864], ["O", 0.4115, 0.9074, 0.7917], ["O", 0.3495, 0.6917, 0.8561], ["O", 0.3841, 0.8783, 0.9069], ["O", 0.103, 0.4212, 0.9122], ["Ta", 0.4923, 0.8628, 0.8748], ["O", 0.9884, 0.1188, 0.9068], ["N", 0.699, 0.1496, 0.7309], ["N", 0.0174, 0.5262, 0.6739], ["N", 0.9245, 0.3181, 0.7913], ["Ta", 0.8092, 0.5614, 0.8157], ["N", 0.6481, 0.333, 0.684], ["O", 0.1683, 0.8428, 0.9576], ["Ta", 0.24, 0.9258, 0.8112], ["N", 0.4493, 0.4991, 0.843], ["O", 0.6372, 0.3416, 0.9589], ["O", 0.3953, 0.1201, 0.816]]}, "definitions": "The barrier for holes is the channel's valence edge less the insulator's, and that for electrons is the insulator's conduction edge less the channel's. By our own rule, the glass's valence edge passes over one filled level for every 20 anions, which in oxides usually puts it 0.2 to 0.7 eV under the highest, and with nitrogen can put it further. Its conduction edge passes over up to as many empty levels that are spread over fewer than ten atoms.", "run_times": ["r²SCAN and HSE06 on the channel's crystal (4 atoms): 11 s on 16 vCPUs (Intel Xeon).", "melt, quench and vibrations of the glass with PET-MAD, 6 runs (97 atoms): 1,882 to 1,998 s each on 4 vCPUs (AMD EPYC).", "r²SCAN relaxation of the glass in the DFT code, 6 runs (97 atoms): 167 to 480 s each on 16 vCPUs (AMD EPYC).", "levels of the glass in the DFT code, once with HSE06 and twice with dielectric-dependent PBE0, 6 runs (97 atoms): 187 to 452 s each on 16 vCPUs (AMD EPYC, Intel Xeon).", "melt and quench of the insulator on the channel with PET-MAD, 10 runs (276 atoms): 668 to 2,057 s each on 16 vCPUs (AMD EPYC, Intel Xeon).", "r²SCAN relaxation of the stack in the DFT code, 10 runs (366 atoms): 450 to 1,135 s each on 16 vCPUs (AMD EPYC, Intel Xeon)."]}